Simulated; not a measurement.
{"material": "amorphous P₀.₈Be₀.₂O₁.₃₄N₀.₅₇ on GaN", "family": "amorphous insulators on GaN and silicon carbide", "design": {"channel": "GaN", "host": "P", "guest": "Be", "share": 0.2, "nitrogen": 0.3}, "what": "one periodic stack of amorphous P₀.₈Be₀.₂O₁.₃₄N₀.₅₇ and GaN(0001), with two interfaces", "formula": "Be9Ga120H18N148O66P36", "method": "Quenched from the melt with the learned potential PET-MAD, and partly relaxed in r²SCAN with the channel's inner planes held. The barriers use this stack's line-up, HSE06 edges for the channel, and dielectric-dependent PBE0 edges for the vibrating glass. The channel is two mirrored halves, whose backs are capped with hydrogen and face each other across a gap.", "check_against_measurements": {"summary": "Barriers for holes were compared with 18 photoemission values from three groups, mostly of simple oxides on GaN. A change of insulator within one group's values was 0.63 eV off, against 1.03 eV for predicting no change, but among the metal oxides alone it was hardly better than predicting no change. Barriers for electrons failed the same check (1.6 eV off, no better than no change), and oxynitrides, the interface's own dipole and the other properties are unchecked.", "properties": {"barrier for holes": {"bar": "missed, with an error in a change of 0.63 eV, where 0.5 was allowed and predicting no change gives 1.03", "least_change_taken_as_resolved": "0.65 eV"}}, "failed": {"barrier for electrons": "an error in a change of 1.63 eV, against a bar of 0.50 and 1.60 for predicting no change"}}, "known_limit": "Against 12 measured cases on GaN and SiC, ten of this method's conduction edges were within about 0.8 eV, as often high as low. MgO's was about 3 eV too low, and that of an oxide of Al and Ti 1.5 eV too high. So a change in the barrier for electrons between insulators was no better than predicting none.", "caveats": ["By our own rule, a cell is partly crystallised if its cations' strongest Bragg peak is over half a perfect crystal's. Glassy ones have 0.15 to 0.4 of it, and some lie between.", "The hybrid's gaps of these glasses can miss those of real films by about 2 eV either way. Silica's is 9.9 eV against a measured 8.9 (Afanas'ev and Stesmans, 2000), and MgO's barriers on GaN are 2.3 eV for holes and 0.1 for electrons, against a measured 1.2 and 2.8 (Supardan and colleagues, 2019)."], "quench_ps": 14.1, "partly_crystallised": false, "strongest_bragg_peak_of_the_cations": 0.176, "barriers_ev": {"electrons": null, "holes": null}, "r2scan_gap_at_one_k_point_ev": 0.037, "largest_force_left_ev_angstrom": 0.084, "structure_from_learned_potential": {"lattice_angstrom": [[9.567, 5.524, 0.0], [-9.567, 5.524, 0.0], [0.0, 0.0, 49.966]], "sites_fractional": [["Ga", 0.0058, 0.5165, 0.5609], ["Ga", 0.1515, 0.8396, 0.5655], ["Ga", 0.005, 0.0129, 0.5671], ["Ga", 0.1581, 0.3161, 0.566], ["Ga", 0.3304, 0.6638, 0.5575], ["Ga", 0.336, 0.1726, 0.5584], ["Ga", 0.4977, 0.5015, 0.559], ["Ga", 0.672, 0.8364, 0.5596], ["Ga", 0.4968, 0.9952, 0.5629], ["Ga", 0.6606, 0.3411, 0.5618], ["Ga", 0.8466, 0.671, 0.5612], ["Ga", 0.8331, 0.1782, 0.5642], ["N", 0.1749, 0.6784, 0.5474], ["N", 0.3322, 0.9973, 0.5507], ["N", 0.1688, 0.1671, 0.5462], ["N", 0.3251, 0.4931, 0.5494], ["N", 0.501, 0.8333, 0.5479], ["N", 0.5002, 0.3377, 0.5463], ["N", 0.6722, 0.669, 0.5488], ["N", 0.8356, 0.0112, 0.5511], ["N", 0.6603, 0.1684, 0.5514], ["N", 0.8272, 0.4948, 0.5472], ["N", 0.9977, 0.8484, 0.5482], ["N", 0.0011, 0.3388, 0.5507], ["Ga", 0.1668, 0.6687, 0.5092], ["Ga", 0.332, 0.9978, 0.5107], ["Ga", 0.1658, 0.1663, 0.509], ["Ga", 0.3306, 0.4967, 0.5099], ["Ga", 0.5002, 0.8339, 0.5091], ["Ga", 0.5002, 0.3334, 0.5084], ["Ga", 0.6685, 0.667, 0.5096], ["Ga", 0.8368, 0.0032, 0.511], ["Ga", 0.6663, 0.1672, 0.5108], ["Ga", 0.8323, 0.4992, 0.5092], ["Ga", 0.001, 0.8369, 0.5103], ["Ga", 0.0011, 0.334, 0.5111], ["N", 0.0, 0.5, 0.4967], ["N", 0.1667, 0.8333, 0.4967], ["N", 0.0, 0.0, 0.4967], ["N", 0.1667, 0.3333, 0.4967], ["N", 0.3333, 0.6667, 0.4967], ["N", 0.3333, 0.1667, 0.4967], ["N", 0.5, 0.5, 0.4967], ["N", 0.6667, 0.8333, 0.4967], ["N", 0.5, 0.0, 0.4967], ["N", 0.6667, 0.3333, 0.4967], ["N", 0.8333, 0.6667, 0.4967], ["N", 0.8333, 0.1667, 0.4967], ["Ga", 0.0, 0.5, 0.4576], ["Ga", 0.1667, 0.8333, 0.4576], ["Ga", 0.0, 0.0, 0.4576], ["Ga", 0.1667, 0.3333, 0.4576], ["Ga", 0.3333, 0.6667, 0.4576], ["Ga", 0.3333, 0.1667, 0.4576], ["Ga", 0.5, 0.5, 0.4576], ["Ga", 0.6667, 0.8333, 0.4576], ["Ga", 0.5, 0.0, 0.4576], ["Ga", 0.6667, 0.3333, 0.4576], ["Ga", 0.8333, 0.6667, 0.4576], ["Ga", 0.8333, 0.1667, 0.4576], ["N", 0.1667, 0.6667, 0.4448], ["N", 0.3333, 1.0, 0.4448], ["N", 0.1667, 0.1667, 0.4448], ["N", 0.3333, 0.5, 0.4448], ["N", 0.5, 0.8333, 0.4448], ["N", 0.5, 0.3333, 0.4448], ["N", 0.6667, 0.6667, 0.4448], ["N", 0.8333, 1.0, 0.4448], ["N", 0.6667, 0.1667, 0.4448], ["N", 0.8333, 0.5, 0.4448], ["N", 0.0, 0.8333, 0.4448], ["N", 1.0, 0.3333, 0.4448], ["Ga", 0.1667, 0.6667, 0.4056], ["Ga", 0.3333, 1.0, 0.4056], ["Ga", 0.1667, 0.1667, 0.4056], ["Ga", 0.3333, 0.5, 0.4056], ["Ga", 0.5, 0.8333, 0.4056], ["Ga", 0.5, 0.3333, 0.4056], ["Ga", 0.6667, 0.6667, 0.4056], ["Ga", 0.8333, 1.0, 0.4056], ["Ga", 0.6667, 0.1667, 0.4056], ["Ga", 0.8333, 0.5, 0.4056], ["Ga", 0.0, 0.8333, 0.4056], ["Ga", 1.0, 0.3333, 0.4056], ["N", 0.0, 0.5, 0.3928], ["N", 0.1667, 0.8333, 0.3928], ["N", 0.0, 0.0, 0.3928], ["N", 0.1667, 0.3333, 0.3928], ["N", 0.3333, 0.6667, 0.3928], ["N", 0.3333, 0.1667, 0.3928], ["N", 0.5, 0.5, 0.3928], ["N", 0.6667, 0.8333, 0.3928], ["N", 0.5, 0.0, 0.3928], ["N", 0.6667, 0.3333, 0.3928], ["N", 0.8333, 0.6667, 0.3928], ["N", 0.8333, 0.1667, 0.3928], ["Ga", 0.0, 0.5, 0.3536], ["Ga", 0.1667, 0.8333, 0.3536], ["Ga", 0.0, 0.0, 0.3536], ["Ga", 0.1667, 0.3333, 0.3536], ["Ga", 0.3333, 0.6667, 0.3536], ["Ga", 0.3333, 0.1667, 0.3536], ["Ga", 0.5, 0.5, 0.3536], ["Ga", 0.6667, 0.8333, 0.3536], ["Ga", 0.5, 0.0, 0.3536], ["Ga", 0.6667, 0.3333, 0.3536], ["Ga", 0.8333, 0.6667, 0.3536], ["Ga", 0.8333, 0.1667, 0.3536], ["N", 0.1667, 0.6667, 0.3408], ["N", 0.3333, 1.0, 0.3408], ["N", 0.1667, 0.1667, 0.3408], ["N", 0.3333, 0.5, 0.3408], ["N", 0.5, 0.8333, 0.3408], ["N", 0.5, 0.3333, 0.3408], ["N", 0.6667, 0.6667, 0.3408], ["N", 0.8333, 1.0, 0.3408], ["N", 0.6667, 0.1667, 0.3408], ["N", 0.8333, 0.5, 0.3408], ["N", 0.0, 0.8333, 0.3408], ["N", 1.0, 0.3333, 0.3408], ["H", 0.3333, 1.0, 0.3204], ["H", 0.1667, 0.1667, 0.3204], ["H", 0.3333, 0.5, 0.3204], ["H", 0.5, 0.8333, 0.3204], ["H", 0.6667, 0.6667, 0.3204], ["H", 0.6667, 0.1667, 0.3204], ["H", 0.8333, 0.5, 0.3204], ["H", 0.0, 0.8333, 0.3204], ["H", 1.0, 0.3333, 0.3204], ["Ga", 0.9975, 0.492, 0.0008], ["Ga", 0.1766, 0.8494, 0.9972], ["Ga", 0.0165, 0.0008, 0.0], ["Ga", 0.1647, 0.3349, 0.0019], ["Ga", 0.3298, 0.6639, 0.0007], ["Ga", 0.3125, 0.1457, 0.001], ["Ga", 0.4895, 0.4923, 0.0001], ["Ga", 0.6597, 0.8413, 0.9984], ["Ga", 0.5048, 0.985, 0.9983], ["Ga", 0.6586, 0.3323, 0.999], ["Ga", 0.8283, 0.6619, 0.006], ["Ga", 0.8389, 0.1623, 0.0019], ["N", 0.16, 0.6654, 0.0113], ["N", 0.3472, 0.0011, 0.0135], ["N", 0.165, 0.1731, 0.0149], ["N", 0.3316, 0.4997, 0.0139], ["N", 0.494, 0.823, 0.0153], ["N", 0.4883, 0.3231, 0.0117], ["N", 0.6603, 0.6659, 0.0098], ["N", 0.8368, 0.9908, 0.0123], ["N", 0.668, 0.1668, 0.01], ["N", 0.8283, 0.4938, 0.0123], ["N", 0.9964, 0.8241, 0.0131], ["N", 0.9993, 0.3327, 0.0157], ["Ga", 0.166, 0.6672, 0.0509], ["Ga", 0.3355, 0.9996, 0.0519], ["Ga", 0.1666, 0.168, 0.053], ["Ga", 0.3327, 0.5003, 0.0525], ["Ga", 0.4988, 0.8324, 0.0529], ["Ga", 0.4977, 0.3311, 0.0515], ["Ga", 0.6641, 0.6675, 0.0518], ["Ga", 0.8342, 0.9982, 0.0516], ["Ga", 0.666, 0.1661, 0.051], ["Ga", 0.8334, 0.4977, 0.0525], ["Ga", 0.0018, 0.8338, 0.0524], ["Ga", 0.0006, 0.3335, 0.0533], ["N", 0.0, 0.5, 0.0648], ["N", 0.1667, 0.8333, 0.0648], ["N", 0.0, 0.0, 0.0648], ["N", 0.1667, 0.3333, 0.0648], ["N", 0.3333, 0.6667, 0.0648], ["N", 0.3333, 0.1667, 0.0648], ["N", 0.5, 0.5, 0.0648], ["N", 0.6667, 0.8333, 0.0648], ["N", 0.5, 0.0, 0.0648], ["N", 0.6667, 0.3333, 0.0648], ["N", 0.8333, 0.6667, 0.0648], ["N", 0.8333, 0.1667, 0.0648], ["Ga", 0.0, 0.5, 0.104], ["Ga", 0.1667, 0.8333, 0.104], ["Ga", 0.0, 0.0, 0.104], ["Ga", 0.1667, 0.3333, 0.104], ["Ga", 0.3333, 0.6667, 0.104], ["Ga", 0.3333, 0.1667, 0.104], ["Ga", 0.5, 0.5, 0.104], ["Ga", 0.6667, 0.8333, 0.104], ["Ga", 0.5, 0.0, 0.104], ["Ga", 0.6667, 0.3333, 0.104], ["Ga", 0.8333, 0.6667, 0.104], ["Ga", 0.8333, 0.1667, 0.104], ["N", 0.1667, 0.6667, 0.1168], ["N", 0.3333, 1.0, 0.1168], ["N", 0.1667, 0.1667, 0.1168], ["N", 0.3333, 0.5, 0.1168], ["N", 0.5, 0.8333, 0.1168], ["N", 0.5, 0.3333, 0.1168], ["N", 0.6667, 0.6667, 0.1168], ["N", 0.8333, 1.0, 0.1168], ["N", 0.6667, 0.1667, 0.1168], ["N", 0.8333, 0.5, 0.1168], ["N", 0.0, 0.8333, 0.1168], ["N", 1.0, 0.3333, 0.1168], ["Ga", 0.1667, 0.6667, 0.1559], ["Ga", 0.3333, 1.0, 0.1559], ["Ga", 0.1667, 0.1667, 0.1559], ["Ga", 0.3333, 0.5, 0.1559], ["Ga", 0.5, 0.8333, 0.1559], ["Ga", 0.5, 0.3333, 0.1559], ["Ga", 0.6667, 0.6667, 0.1559], ["Ga", 0.8333, 1.0, 0.1559], ["Ga", 0.6667, 0.1667, 0.1559], ["Ga", 0.8333, 0.5, 0.1559], ["Ga", 0.0, 0.8333, 0.1559], ["Ga", 1.0, 0.3333, 0.1559], ["N", 0.0, 0.5, 0.1687], ["N", 0.1667, 0.8333, 0.1687], ["N", 0.0, 0.0, 0.1687], ["N", 0.1667, 0.3333, 0.1687], ["N", 0.3333, 0.6667, 0.1687], ["N", 0.3333, 0.1667, 0.1687], ["N", 0.5, 0.5, 0.1687], ["N", 0.6667, 0.8333, 0.1687], ["N", 0.5, 0.0, 0.1687], ["N", 0.6667, 0.3333, 0.1687], ["N", 0.8333, 0.6667, 0.1687], ["N", 0.8333, 0.1667, 0.1687], ["Ga", 0.0, 0.5, 0.2079], ["Ga", 0.1667, 0.8333, 0.2079], ["Ga", 0.0, 0.0, 0.2079], ["Ga", 0.1667, 0.3333, 0.2079], ["Ga", 0.3333, 0.6667, 0.2079], ["Ga", 0.3333, 0.1667, 0.2079], ["Ga", 0.5, 0.5, 0.2079], ["Ga", 0.6667, 0.8333, 0.2079], ["Ga", 0.5, 0.0, 0.2079], ["Ga", 0.6667, 0.3333, 0.2079], ["Ga", 0.8333, 0.6667, 0.2079], ["Ga", 0.8333, 0.1667, 0.2079], ["N", 0.1667, 0.6667, 0.2207], ["N", 0.3333, 1.0, 0.2207], ["N", 0.1667, 0.1667, 0.2207], ["N", 0.3333, 0.5, 0.2207], ["N", 0.5, 0.8333, 0.2207], ["N", 0.5, 0.3333, 0.2207], ["N", 0.6667, 0.6667, 0.2207], ["N", 0.8333, 1.0, 0.2207], ["N", 0.6667, 0.1667, 0.2207], ["N", 0.8333, 0.5, 0.2207], ["N", 0.0, 0.8333, 0.2207], ["N", 1.0, 0.3333, 0.2207], ["H", 0.3333, 1.0, 0.2411], ["H", 0.1667, 0.1667, 0.2411], ["H", 0.3333, 0.5, 0.2411], ["H", 0.5, 0.8333, 0.2411], ["H", 0.6667, 0.6667, 0.2411], ["H", 0.6667, 0.1667, 0.2411], ["H", 0.8333, 0.5, 0.2411], ["H", 0.0, 0.8333, 0.2411], ["H", 1.0, 0.3333, 0.2411], ["O", 0.7041, 0.7668, 0.759], ["N", 0.9308, 0.4212, 0.7745], ["O", 0.1184, 0.844, 0.7205], ["O", 0.7567, 0.0212, 0.6544], ["P", 0.8986, 0.5889, 0.8679], ["N", 0.5216, 0.7816, 0.6402], ["P", 0.8706, 0.312, 0.6243], ["O", 0.9712, 0.4224, 0.9655], ["O", 0.8857, 0.6662, 0.8457], ["O", 0.7384, 0.6316, 0.6047], ["N", 0.4211, 0.8988, 0.8739], ["O", 0.0447, 0.2111, 0.7193], ["P", 0.6819, 0.0676, 0.7213], ["Be", 0.54, 0.556, 0.8104], ["N", 0.2847, 0.3694, 0.8677], ["P", 0.0094, 0.3134, 0.9544], ["N", 0.9989, 0.6657, 0.5838], ["P", 0.5951, 0.7172, 0.7805], ["O", 0.3068, 0.8466, 0.9702], ["N", 0.1321, 0.6639, 0.6272], ["O", 0.7766, 0.5692, 0.8912], ["N", 0.6103, 0.9304, 0.9695], ["O", 0.3391, 0.6354, 0.8799], ["O", 0.1156, 0.6786, 0.7571], ["P", 0.3113, 0.7581, 0.9466], ["O", 0.3548, 0.2133, 0.5949], ["O", 0.6562, 0.4247, 0.9654], ["Be", 0.8547, 0.8186, 0.7515], ["N", 0.3513, 0.7562, 0.6783], ["N", 0.1644, 0.2813, 0.6674], ["P", 0.5275, 0.4774, 0.6716], ["P", 0.6093, 0.9837, 0.9402], ["O", 0.6957, 0.9805, 0.827], ["O", 0.6358, 0.5039, 0.6913], ["O", 0.839, 0.427, 0.8604], ["P", 0.5705, 0.453, 0.945], ["N", 0.2679, 0.54, 0.6433], ["N", 0.4631, 0.5801, 0.6767], ["O", 0.6755, 0.1605, 0.7411], ["N", 0.8451, 0.0105, 0.869], ["O", 0.8942, 0.875, 0.5993], ["O", 0.9734, 0.5101, 0.7227], ["N", 0.9496, 0.7158, 0.6332], ["O", 0.4942, 0.4463, 0.8322], ["N", 0.1755, 0.3673, 0.9626], ["P", 0.808, 0.6813, 0.9129], ["P", 0.5919, 0.4809, 0.6117], ["O", 0.5906, 0.8027, 0.8817], ["N", 0.5723, 0.4712, 0.6415], ["P", 0.9516, 0.1133, 0.7396], ["N", 0.3475, 0.6458, 0.9612], ["O", 0.96, 0.0889, 0.8226], ["O", 0.7948, 0.0227, 0.7281], ["O", 0.4936, 0.558, 0.7811], ["Be", 0.0517, 0.1758, 0.7967], ["O", 0.4565, 0.1024, 0.9039], ["P", 0.0657, 0.7826, 0.7475], ["O", 0.6264, 0.8205, 0.5958], ["O", 0.0249, 0.6483, 0.6763], ["O", 0.3571, 0.696, 0.6001], ["N", 0.0981, 0.1679, 0.5953], ["P", 0.0246, 0.3457, 0.7761], ["P", 0.9766, 0.6111, 0.6137], ["O", 0.1422, 0.4874, 0.5947], ["O", 0.9089, 0.7136, 0.7509], ["P", 0.2154, 0.587, 0.6174], ["P", 0.405, 0.6654, 0.6625], ["Be", 0.6914, 0.866, 0.6486], ["P", 0.0991, 0.7635, 0.6557], ["Be", 0.5847, 0.8328, 0.8163], ["O", 0.5098, 0.5402, 0.881], ["O", 0.2498, 0.1004, 0.7382], ["O", 0.7823, 0.7999, 0.6452], ["Be", 0.0325, 0.5397, 0.6943], ["O", 0.498, 0.9517, 0.6016], ["N", 0.4422, 0.8844, 0.9274], ["N", 0.3145, 0.4815, 0.9181], ["O", 0.4596, 0.7537, 0.8376], ["N", 0.0012, 0.3333, 0.6395], ["Be", 0.2357, 0.0086, 0.7108], ["N", 0.5559, 0.9261, 0.7106], ["O", 0.5334, 0.0237, 0.6646], ["O", 0.5134, 0.3511, 0.9225], ["N", 0.454, 0.475, 0.9613], ["O", 0.625, 0.3796, 0.5969], ["N", 0.7318, 0.9958, 0.9162], ["Be", 0.4842, 0.2483, 0.8984], ["P", 0.3469, 0.4981, 0.8877], ["P", 0.3798, 0.9459, 0.9005], ["O", 0.0278, 0.6401, 0.8848], ["O", 0.1012, 0.3444, 0.8012], ["O", 0.6517, 0.7207, 0.811], ["P", 0.2461, 0.2028, 0.668], ["O", 0.4026, 0.3089, 0.6748], ["O", 0.2254, 0.8886, 0.9048], ["P", 0.4489, 0.7795, 0.8664], ["N", 0.9598, 0.2749, 0.9245], ["O", 0.1624, 0.9704, 0.5987], ["N", 0.8744, 0.4506, 0.6153], ["O", 0.4827, 0.2988, 0.8702], ["P", 0.4389, 0.9107, 0.6908], ["O", 0.2362, 0.1357, 0.6383], ["O", 0.7368, 0.2344, 0.6452], ["O", 0.1356, 0.4571, 0.7527], ["O", 0.1343, 0.9016, 0.7697], ["O", 0.1961, 0.0793, 0.6861], ["O", 0.7508, 0.166, 0.6925], ["N", 0.9526, 0.1821, 0.7685], ["P", 0.6949, 0.1081, 0.6643], ["O", 0.1646, 0.0055, 0.9779], ["P", 0.5085, 0.8246, 0.6105], ["N", 0.9788, 0.9842, 0.7483], ["P", 0.3203, 0.4929, 0.9487], ["O", 0.486, 0.5051, 0.5958], ["P", 0.8381, 0.0653, 0.8392], ["O", 0.5361, 0.8136, 0.7855], ["O", 0.3523, 0.974, 0.6988], ["O", 0.8465, 0.218, 0.8431], ["P", 0.8011, 0.1782, 0.9179], ["P", 0.1215, 0.3889, 0.6603], ["O", 0.9343, 0.1739, 0.9706], ["N", 0.6778, 0.152, 0.9385], ["O", 0.1618, 0.1339, 0.7843], ["O", 0.7948, 0.8067, 0.9016], ["Be", 0.0977, 0.7352, 0.9105], ["P", 0.4411, 0.4032, 0.8602], ["O", 0.8232, 0.2061, 0.6011], ["P", 0.8967, 0.3236, 0.8669], ["P", 0.2075, 0.1228, 0.607], ["P", 0.14, 0.0452, 0.7598], ["O", 0.6819, 0.6091, 0.9334], ["O", 0.0418, 0.3917, 0.8746], ["O", 0.78, 0.2274, 0.8894], ["O", 0.176, 0.6808, 0.9314], ["P", 0.7438, 0.9106, 0.8898], ["O", 0.9476, 0.7335, 0.9255], ["P", 0.8452, 0.7691, 0.6213], ["P", 0.0269, 0.5134, 0.7505], ["O", 0.103, 0.46, 0.6845]]}, "structure_after_r2scan": {"lattice_angstrom": [[9.567, 5.524, 0.0], [-9.567, 5.524, 0.0], [0.0, 0.0, 49.966]], "sites_fractional": [["Ga", 0.0042, 0.5135, 0.5605], ["Ga", 0.1509, 0.8344, 0.5657], ["Ga", 0.0018, 0.0083, 0.566], ["Ga", 0.1576, 0.3169, 0.5659], ["Ga", 0.3304, 0.6617, 0.5574], ["Ga", 0.3365, 0.1702, 0.5586], ["Ga", 0.4983, 0.4994, 0.5593], ["Ga", 0.6709, 0.8335, 0.5597], ["Ga", 0.4966, 0.9928, 0.563], ["Ga", 0.6609, 0.337, 0.5612], ["Ga", 0.846, 0.6676, 0.5616], ["Ga", 0.8322, 0.1745, 0.564], ["N", 0.1745, 0.6755, 0.5474], ["N", 0.3316, 0.9949, 0.5509], ["N", 0.1697, 0.1667, 0.5465], ["N", 0.3265, 0.4918, 0.5496], ["N", 0.5005, 0.8311, 0.5481], ["N", 0.4998, 0.3355, 0.5465], ["N", 0.6719, 0.6667, 0.549], ["N", 0.8346, 0.0081, 0.5509], ["N", 0.6606, 0.1654, 0.5512], ["N", 0.8266, 0.4928, 0.547], ["N", 0.9981, 0.8447, 0.5485], ["N", 0.0, 0.3364, 0.5507], ["Ga", 0.1671, 0.6687, 0.5092], ["Ga", 0.332, 0.9974, 0.5107], ["Ga", 0.1659, 0.1664, 0.509], ["Ga", 0.3309, 0.4966, 0.5099], ["Ga", 0.5002, 0.8338, 0.5091], ["Ga", 0.5002, 0.3334, 0.5085], ["Ga", 0.6685, 0.6667, 0.5098], ["Ga", 0.836, 0.0024, 0.5108], ["Ga", 0.6662, 0.1667, 0.5106], ["Ga", 0.8321, 0.4992, 0.509], ["Ga", 0.0008, 0.8362, 0.5102], ["Ga", 0.0007, 0.3337, 0.5109], ["N", 0.0, 0.5, 0.4967], ["N", 0.1667, 0.8333, 0.4967], ["N", 0.0, 0.0, 0.4967], ["N", 0.1667, 0.3333, 0.4967], ["N", 0.3333, 0.6667, 0.4967], ["N", 0.3333, 0.1667, 0.4967], ["N", 0.5, 0.5, 0.4967], ["N", 0.6667, 0.8333, 0.4967], ["N", 0.5, 0.0, 0.4967], ["N", 0.6667, 0.3333, 0.4967], ["N", 0.8333, 0.6667, 0.4967], ["N", 0.8333, 0.1667, 0.4967], ["Ga", 0.0, 0.5, 0.4576], ["Ga", 0.1667, 0.8333, 0.4576], ["Ga", 0.0, 0.0, 0.4576], ["Ga", 0.1667, 0.3333, 0.4576], ["Ga", 0.3333, 0.6667, 0.4576], ["Ga", 0.3333, 0.1667, 0.4576], ["Ga", 0.5, 0.5, 0.4576], ["Ga", 0.6667, 0.8333, 0.4576], ["Ga", 0.5, 0.0, 0.4576], ["Ga", 0.6667, 0.3333, 0.4576], ["Ga", 0.8333, 0.6667, 0.4576], ["Ga", 0.8333, 0.1667, 0.4576], ["N", 0.1667, 0.6667, 0.4448], ["N", 0.3333, 1.0, 0.4448], ["N", 0.1667, 0.1667, 0.4448], ["N", 0.3333, 0.5, 0.4448], ["N", 0.5, 0.8333, 0.4448], ["N", 0.5, 0.3333, 0.4448], ["N", 0.6667, 0.6667, 0.4448], ["N", 0.8333, 1.0, 0.4448], ["N", 0.6667, 0.1667, 0.4448], ["N", 0.8333, 0.5, 0.4448], ["N", 0.0, 0.8333, 0.4448], ["N", 1.0, 0.3333, 0.4448], ["Ga", 0.1667, 0.6667, 0.4056], ["Ga", 0.3333, 1.0, 0.4056], ["Ga", 0.1667, 0.1667, 0.4056], ["Ga", 0.3333, 0.5, 0.4056], ["Ga", 0.5, 0.8333, 0.4056], ["Ga", 0.5, 0.3333, 0.4056], ["Ga", 0.6667, 0.6667, 0.4056], ["Ga", 0.8333, 1.0, 0.4056], ["Ga", 0.6667, 0.1667, 0.4056], ["Ga", 0.8333, 0.5, 0.4056], ["Ga", 0.0, 0.8333, 0.4056], ["Ga", 1.0, 0.3333, 0.4056], ["N", 0.0, 0.5, 0.3928], ["N", 0.1667, 0.8333, 0.3928], ["N", 0.0, 0.0, 0.3928], ["N", 0.1667, 0.3333, 0.3928], ["N", 0.3333, 0.6667, 0.3928], ["N", 0.3333, 0.1667, 0.3928], ["N", 0.5, 0.5, 0.3928], ["N", 0.6667, 0.8333, 0.3928], ["N", 0.5, 0.0, 0.3928], ["N", 0.6667, 0.3333, 0.3928], ["N", 0.8333, 0.6667, 0.3928], ["N", 0.8333, 0.1667, 0.3928], ["Ga", 0.0, 0.5, 0.3536], ["Ga", 0.1667, 0.8333, 0.3536], ["Ga", 0.0, 0.0, 0.3536], ["Ga", 0.1667, 0.3333, 0.3536], ["Ga", 0.3333, 0.6667, 0.3536], ["Ga", 0.3333, 0.1667, 0.3536], ["Ga", 0.5, 0.5, 0.3536], ["Ga", 0.6667, 0.8333, 0.3536], ["Ga", 0.5, 0.0, 0.3536], ["Ga", 0.6667, 0.3333, 0.3536], ["Ga", 0.8333, 0.6667, 0.3536], ["Ga", 0.8333, 0.1667, 0.3536], ["N", 0.1667, 0.6667, 0.3408], ["N", 0.3333, 1.0, 0.3408], ["N", 0.1667, 0.1667, 0.3408], ["N", 0.3333, 0.5, 0.3408], ["N", 0.5, 0.8333, 0.3408], ["N", 0.5, 0.3333, 0.3408], ["N", 0.6667, 0.6667, 0.3408], ["N", 0.8333, 1.0, 0.3408], ["N", 0.6667, 0.1667, 0.3408], ["N", 0.8333, 0.5, 0.3408], ["N", 0.0, 0.8333, 0.3408], ["N", 1.0, 0.3333, 0.3408], ["H", 0.3333, 1.0, 0.3204], ["H", 0.1667, 0.1667, 0.3204], ["H", 0.3333, 0.5, 0.3204], ["H", 0.5, 0.8333, 0.3204], ["H", 0.6667, 0.6667, 0.3204], ["H", 0.6667, 0.1667, 0.3204], ["H", 0.8333, 0.5, 0.3204], ["H", 0.0, 0.8333, 0.3204], ["H", 1.0, 0.3333, 0.3204], ["Ga", 0.0008, 0.4956, 0.0008], ["Ga", 0.181, 0.8541, 0.9969], ["Ga", 0.0196, 0.0044, 0.9996], ["Ga", 0.1682, 0.3384, 0.0012], ["Ga", 0.3338, 0.6675, 0.0001], ["Ga", 0.3155, 0.1491, 0.0006], ["Ga", 0.4934, 0.4966, 0.9993], ["Ga", 0.6632, 0.846, 0.9981], ["Ga", 0.5064, 0.9878, 0.9977], ["Ga", 0.6624, 0.3367, 0.9986], ["Ga", 0.831, 0.6646, 0.0055], ["Ga", 0.8417, 0.1656, 0.001], ["N", 0.1641, 0.669, 0.0111], ["N", 0.3494, 0.0046, 0.0138], ["N", 0.1678, 0.1764, 0.0147], ["N", 0.3351, 0.503, 0.0136], ["N", 0.4969, 0.8268, 0.015], ["N", 0.4914, 0.3269, 0.0111], ["N", 0.6634, 0.6695, 0.0099], ["N", 0.8404, 0.9952, 0.012], ["N", 0.6709, 0.1703, 0.0098], ["N", 0.8316, 0.4969, 0.0124], ["N", 0.9993, 0.8272, 0.0129], ["N", 0.0026, 0.3356, 0.0154], ["Ga", 0.1667, 0.6677, 0.0508], ["Ga", 0.3359, 0.0003, 0.0519], ["Ga", 0.1668, 0.1685, 0.0528], ["Ga", 0.333, 0.5006, 0.0522], ["Ga", 0.4989, 0.8327, 0.0527], ["Ga", 0.4978, 0.3314, 0.0512], ["Ga", 0.6643, 0.668, 0.0516], ["Ga", 0.8346, 0.9988, 0.0513], ["Ga", 0.6662, 0.1665, 0.0507], ["Ga", 0.8337, 0.498, 0.0524], ["Ga", 0.002, 0.8341, 0.0523], ["Ga", 0.0009, 0.3336, 0.053], ["N", 0.0, 0.5, 0.0648], ["N", 0.1667, 0.8333, 0.0648], ["N", 0.0, 0.0, 0.0648], ["N", 0.1667, 0.3333, 0.0648], ["N", 0.3333, 0.6667, 0.0648], ["N", 0.3333, 0.1667, 0.0648], ["N", 0.5, 0.5, 0.0648], ["N", 0.6667, 0.8333, 0.0648], ["N", 0.5, 0.0, 0.0648], ["N", 0.6667, 0.3333, 0.0648], ["N", 0.8333, 0.6667, 0.0648], ["N", 0.8333, 0.1667, 0.0648], ["Ga", 0.0, 0.5, 0.104], ["Ga", 0.1667, 0.8333, 0.104], ["Ga", 0.0, 0.0, 0.104], ["Ga", 0.1667, 0.3333, 0.104], ["Ga", 0.3333, 0.6667, 0.104], ["Ga", 0.3333, 0.1667, 0.104], ["Ga", 0.5, 0.5, 0.104], ["Ga", 0.6667, 0.8333, 0.104], ["Ga", 0.5, 0.0, 0.104], ["Ga", 0.6667, 0.3333, 0.104], ["Ga", 0.8333, 0.6667, 0.104], ["Ga", 0.8333, 0.1667, 0.104], ["N", 0.1667, 0.6667, 0.1168], ["N", 0.3333, 1.0, 0.1168], ["N", 0.1667, 0.1667, 0.1168], ["N", 0.3333, 0.5, 0.1168], ["N", 0.5, 0.8333, 0.1168], ["N", 0.5, 0.3333, 0.1168], ["N", 0.6667, 0.6667, 0.1168], ["N", 0.8333, 1.0, 0.1168], ["N", 0.6667, 0.1667, 0.1168], ["N", 0.8333, 0.5, 0.1168], ["N", 0.0, 0.8333, 0.1168], ["N", 1.0, 0.3333, 0.1168], ["Ga", 0.1667, 0.6667, 0.1559], ["Ga", 0.3333, 1.0, 0.1559], ["Ga", 0.1667, 0.1667, 0.1559], ["Ga", 0.3333, 0.5, 0.1559], ["Ga", 0.5, 0.8333, 0.1559], ["Ga", 0.5, 0.3333, 0.1559], ["Ga", 0.6667, 0.6667, 0.1559], ["Ga", 0.8333, 1.0, 0.1559], ["Ga", 0.6667, 0.1667, 0.1559], ["Ga", 0.8333, 0.5, 0.1559], ["Ga", 0.0, 0.8333, 0.1559], ["Ga", 1.0, 0.3333, 0.1559], ["N", 0.0, 0.5, 0.1687], ["N", 0.1667, 0.8333, 0.1687], ["N", 0.0, 0.0, 0.1687], ["N", 0.1667, 0.3333, 0.1687], ["N", 0.3333, 0.6667, 0.1687], ["N", 0.3333, 0.1667, 0.1687], ["N", 0.5, 0.5, 0.1687], ["N", 0.6667, 0.8333, 0.1687], ["N", 0.5, 0.0, 0.1687], ["N", 0.6667, 0.3333, 0.1687], ["N", 0.8333, 0.6667, 0.1687], ["N", 0.8333, 0.1667, 0.1687], ["Ga", 0.0, 0.5, 0.2079], ["Ga", 0.1667, 0.8333, 0.2079], ["Ga", 0.0, 0.0, 0.2079], ["Ga", 0.1667, 0.3333, 0.2079], ["Ga", 0.3333, 0.6667, 0.2079], ["Ga", 0.3333, 0.1667, 0.2079], ["Ga", 0.5, 0.5, 0.2079], ["Ga", 0.6667, 0.8333, 0.2079], ["Ga", 0.5, 0.0, 0.2079], ["Ga", 0.6667, 0.3333, 0.2079], ["Ga", 0.8333, 0.6667, 0.2079], ["Ga", 0.8333, 0.1667, 0.2079], ["N", 0.1667, 0.6667, 0.2207], ["N", 0.3333, 1.0, 0.2207], ["N", 0.1667, 0.1667, 0.2207], ["N", 0.3333, 0.5, 0.2207], ["N", 0.5, 0.8333, 0.2207], ["N", 0.5, 0.3333, 0.2207], ["N", 0.6667, 0.6667, 0.2207], ["N", 0.8333, 1.0, 0.2207], ["N", 0.6667, 0.1667, 0.2207], ["N", 0.8333, 0.5, 0.2207], ["N", 0.0, 0.8333, 0.2207], ["N", 1.0, 0.3333, 0.2207], ["H", 0.3333, 1.0, 0.2411], ["H", 0.1667, 0.1667, 0.2411], ["H", 0.3333, 0.5, 0.2411], ["H", 0.5, 0.8333, 0.2411], ["H", 0.6667, 0.6667, 0.2411], ["H", 0.6667, 0.1667, 0.2411], ["H", 0.8333, 0.5, 0.2411], ["H", 0.0, 0.8333, 0.2411], ["H", 1.0, 0.3333, 0.2411], ["O", 0.7055, 0.7705, 0.7569], ["N", 0.9414, 0.432, 0.7766], ["O", 0.1204, 0.8468, 0.7222], ["O", 0.7613, 0.0104, 0.6569], ["P", 0.9194, 0.6032, 0.8668], ["N", 0.5224, 0.7787, 0.6405], ["P", 0.8739, 0.3009, 0.6246], ["O", 0.9807, 0.431, 0.9653], ["O", 0.9165, 0.682, 0.844], ["O", 0.7403, 0.6216, 0.6042], ["N", 0.4343, 0.9113, 0.8735], ["O", 0.0388, 0.2186, 0.7204], ["P", 0.6848, 0.0785, 0.7236], ["Be", 0.5504, 0.5629, 0.8089], ["N", 0.2962, 0.3814, 0.8667], ["P", 0.0191, 0.3226, 0.9541], ["N", 0.9987, 0.658, 0.5841], ["P", 0.6002, 0.7228, 0.7793], ["O", 0.3186, 0.857, 0.9706], ["N", 0.1329, 0.6562, 0.6276], ["O", 0.7927, 0.5889, 0.8889], ["N", 0.6198, 0.9403, 0.9694], ["O", 0.3502, 0.6466, 0.8784], ["O", 0.1208, 0.6884, 0.7595], ["P", 0.323, 0.7702, 0.9465], ["O", 0.352, 0.2076, 0.5954], ["O", 0.6673, 0.44, 0.9657], ["Be", 0.8596, 0.8285, 0.7525], ["N", 0.3683, 0.7498, 0.6819], ["N", 0.1735, 0.2857, 0.67], ["P", 0.5295, 0.464, 0.6712], ["P", 0.62, 0.9953, 0.9401], ["O", 0.7195, 0.9927, 0.8246], ["O", 0.6337, 0.4891, 0.6921], ["O", 0.8538, 0.4393, 0.86], ["P", 0.5827, 0.4653, 0.9444], ["N", 0.2705, 0.5383, 0.6447], ["N", 0.4697, 0.5701, 0.6747], ["O", 0.6742, 0.1792, 0.7408], ["N", 0.8529, 0.0216, 0.869], ["O", 0.8958, 0.8657, 0.5996], ["O", 0.9813, 0.518, 0.7246], ["N", 0.9481, 0.7044, 0.6336], ["O", 0.5076, 0.4594, 0.8318], ["N", 0.1857, 0.3769, 0.9619], ["P", 0.8217, 0.6939, 0.9118], ["P", 0.5961, 0.4719, 0.6114], ["O", 0.5999, 0.8125, 0.883], ["N", 0.5803, 0.462, 0.6416], ["P", 0.9547, 0.1239, 0.742], ["N", 0.3563, 0.6551, 0.9608], ["O", 0.9846, 0.108, 0.8246], ["O", 0.7928, 0.0335, 0.7334], ["O", 0.4977, 0.5639, 0.7799], ["Be", 0.0715, 0.192, 0.7987], ["O", 0.469, 0.1143, 0.9034], ["P", 0.07, 0.7919, 0.7497], ["O", 0.6269, 0.8159, 0.596], ["O", 0.029, 0.6497, 0.6776], ["O", 0.3582, 0.6927, 0.6007], ["N", 0.0967, 0.1579, 0.5945], ["P", 0.0395, 0.3605, 0.7781], ["P", 0.9779, 0.6012, 0.6139], ["O", 0.1489, 0.4795, 0.5953], ["O", 0.9139, 0.7234, 0.7534], ["P", 0.2179, 0.581, 0.6179], ["P", 0.4113, 0.6617, 0.6629], ["Be", 0.6925, 0.8574, 0.6488], ["P", 0.0972, 0.7595, 0.6559], ["Be", 0.602, 0.845, 0.8151], ["O", 0.5214, 0.5524, 0.8806], ["O", 0.2549, 0.1061, 0.7382], ["O", 0.7778, 0.7865, 0.6449], ["Be", 0.0331, 0.5399, 0.6956], ["O", 0.5002, 0.9488, 0.6018], ["N", 0.453, 0.8968, 0.9273], ["N", 0.3245, 0.495, 0.9171], ["O", 0.4825, 0.7715, 0.8375], ["N", 0.0087, 0.3223, 0.6389], ["Be", 0.237, 0.0062, 0.7116], ["N", 0.5556, 0.9336, 0.7148], ["O", 0.5395, 0.0165, 0.6668], ["O", 0.5271, 0.3614, 0.9224], ["N", 0.4643, 0.4866, 0.9604], ["O", 0.6265, 0.3688, 0.5968], ["N", 0.7426, 0.0089, 0.9162], ["Be", 0.4972, 0.2602, 0.8979], ["P", 0.3586, 0.5105, 0.8866], ["P", 0.3913, 0.9582, 0.8998], ["O", 0.0429, 0.6483, 0.885], ["O", 0.1199, 0.3622, 0.8027], ["O", 0.6632, 0.728, 0.809], ["P", 0.2458, 0.1977, 0.6687], ["O", 0.4054, 0.2984, 0.674], ["O", 0.237, 0.9009, 0.904], ["P", 0.4636, 0.7926, 0.8661], ["N", 0.9695, 0.2858, 0.9243], ["O", 0.1654, 0.9622, 0.6001], ["N", 0.8768, 0.4397, 0.6159], ["O", 0.4945, 0.3115, 0.8699], ["P", 0.4437, 0.9083, 0.6927], ["O", 0.2264, 0.1323, 0.6387], ["O", 0.7432, 0.2237, 0.6463], ["O", 0.1467, 0.4712, 0.7545], ["O", 0.1414, 0.9136, 0.7711], ["O", 0.1951, 0.0732, 0.6865], ["O", 0.7577, 0.162, 0.6942], ["N", 0.9656, 0.1976, 0.7708], ["P", 0.7018, 0.1001, 0.6662], ["O", 0.168, 0.0086, 0.9776], ["P", 0.5095, 0.8213, 0.6107], ["N", 0.9849, 0.996, 0.7499], ["P", 0.3299, 0.5031, 0.9476], ["O", 0.4876, 0.4956, 0.5966], ["P", 0.8545, 0.0786, 0.839], ["O", 0.5445, 0.8214, 0.7846], ["O", 0.349, 0.9643, 0.6988], ["O", 0.8556, 0.2278, 0.843], ["P", 0.8107, 0.19, 0.9178], ["P", 0.123, 0.3858, 0.6612], ["O", 0.9456, 0.1832, 0.9705], ["N", 0.6883, 0.1638, 0.9387], ["O", 0.1774, 0.1498, 0.7845], ["O", 0.8079, 0.8218, 0.9023], ["Be", 0.1103, 0.748, 0.9101], ["P", 0.4534, 0.4153, 0.8597], ["O", 0.826, 0.1953, 0.6016], ["P", 0.9077, 0.3335, 0.8667], ["P", 0.2059, 0.113, 0.6074], ["P", 0.1493, 0.0568, 0.7605], ["O", 0.6946, 0.6186, 0.9322], ["O", 0.0524, 0.3974, 0.8746], ["O", 0.7895, 0.2388, 0.8893], ["O", 0.1874, 0.6954, 0.9315], ["P", 0.754, 0.9222, 0.89], ["O", 0.9602, 0.7444, 0.9248], ["P", 0.845, 0.7588, 0.6214], ["P", 0.037, 0.5253, 0.7523], ["O", 0.0919, 0.453, 0.6844]]}, "definitions": "The barrier for holes is the channel's valence edge less the insulator's, and that for electrons is the insulator's conduction edge less the channel's. By our own rule, the glass's valence edge passes over one filled level for every 20 anions, which in oxides usually puts it 0.2 to 0.7 eV under the highest, and with nitrogen can put it further. Its conduction edge passes over up to as many empty levels that are spread over fewer than ten atoms.", "notes_on_the_results": {"why_null": "Most of this design's stacks have no gap, so charge can cross their interfaces and pin the line-up. The mean barriers are left null, as are those of each stack with no gap."}, "run_times": ["r²SCAN and HSE06 on the channel's crystal (4 atoms): 11 s on 16 vCPUs (Intel Xeon).", "melt, quench and vibrations of the glass with PET-MAD, 6 runs (117 atoms): 3,061 to 3,992 s each on 4 vCPUs (AMD EPYC).", "r²SCAN relaxation of the glass in the DFT code, 6 runs (117 atoms): 404 to 1,073 s each on 16 vCPUs (Intel Xeon).", "levels of the glass in the DFT code, once with HSE06 and twice with dielectric-dependent PBE0, 6 runs (117 atoms): 162 to 527 s each on 16 vCPUs (AMD EPYC, Intel Xeon).", "melt and quench of the insulator on the channel with PET-MAD, 10 runs (307 atoms): 1,190 to 2,684 s each on 16 vCPUs (AMD EPYC, Intel Xeon).", "r²SCAN relaxation of the stack in the DFT code, 10 runs (397 atoms): 537 to 1,318 s each on 16 vCPUs (AMD EPYC, Intel Xeon)."]}